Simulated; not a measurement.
{"formula": "InAl3P4", "space_group": "P-43m", "property": "a dopant's or impurity's charge states, levels and formation energy", "of": {"defect": "interstitial C"}, "series": ["Guests between the atoms in InAl3P4 (P-43m)", "C between the atoms in different crystals"], "results": {"r²SCAN": {"method": {"name": "r²SCAN supercell at one k-point, searched from several starting structures in PBEsol, corrected for its size, and set against HSE06's band edges, with the energies of the states that are stable or nearly so from a larger supercell of 96 atoms", "program": "VASP 6.6.1 for the supercells and the alignment of the band edges, and our DFT code for the host's permittivities, gap in HSE06 and competing phases, with our own scripts for the search, the relaxations and the size correction", "known_error": "As it's run here, against 10 measured levels of interstitials (all in Si or Ge), this method was 0.08 eV off on average, or 7% of the gap (18% at worst), where guessing mid-gap is 27% off. Any that it didn't find in the gap (2) count as at its edge. That passed our mark. The tests of the method as it's run here weren't blind: the calculation, and our rules for which values count, were refined after results on those cases had been seen, though nothing was fitted to them. Formation energies were checked only for 8 interstitial 3d metals in Si, and were 0.43 eV (16%) from measured ones on average, and mostly too low.", "formation_energies": "They are VASP's, all raised by 0.07 eV, which is our DFT code's difference from it on single points at a charge of +1, each with its own elements. That is because VASP's PAW files here are lighter."}, "values": {"host_band_gap_in_HSE06_eV": 2.4, "stable_charges": [2, 1, 0, -1], "transition_levels": [{"charges": "+2/+1", "above_valence_band_eV": 0.24, "below_conduction_band_eV": 2.16}, {"charges": "+1/0", "above_valence_band_eV": 1.43, "below_conduction_band_eV": 0.97}, {"charges": "0/-1", "above_valence_band_eV": 1.64, "below_conduction_band_eV": 0.77}], "formation_energy_with_fermi_level_at_valence_band_top_eV": {"+3": 3.27, "+2": 2.68, "+1": 2.92, "0": 4.35, "-1": 5.99, "-2": 8.54}, "formation_energy_with_fermi_level_in_mid_gap_eV": 4.12, "growth_for_these_energies": {"favours_the_defect": "most", "chemical_potentials_from_elements_at_0_K_eV": {"C": 0.0}, "in_equilibrium_with": ["elemental C"]}, "unpaired_electrons": {"+2": 0, "+1": 1, "0": 0, "-1": 1}}, "bader_charges": {"method": "Bader's partition of r²SCAN's density in our DFT code, on VASP's structures and spins, in units of e. They are usually much smaller than formal charges.", "by_the_cell's_charge": {"+2": {"guest": -1.97, "nearest_neighbours": [{"element": "Al", "count": 1, "mean_charge": 2.23, "in_the_perfect_crystal": 2.2}, {"element": "P", "count": 2, "mean_charge": -0.35, "in_the_perfect_crystal": -1.89}]}, "+1": {"guest": -2.03, "nearest_neighbours": [{"element": "Al", "count": 1, "mean_charge": 2.22, "in_the_perfect_crystal": 2.2}, {"element": "P", "count": 2, "mean_charge": -0.54, "in_the_perfect_crystal": -1.89}]}, "0": {"guest": -2.32, "nearest_neighbours": [{"element": "Al", "count": 1, "mean_charge": 2.23, "in_the_perfect_crystal": 2.2}, {"element": "P", "count": 2, "mean_charge": -0.6, "in_the_perfect_crystal": -1.89}]}, "−1": {"guest": -2.12, "nearest_neighbours": [{"element": "Al", "count": 2, "mean_charge": 2.27, "in_the_perfect_crystal": 2.2}, {"element": "P", "count": 1, "mean_charge": -0.52, "in_the_perfect_crystal": -1.89}]}}}, "second_code": {"method": "Our DFT code repeated the stable states in r²SCAN as single points on VASP's structures and spins, with its own PAW files and its own energies of the elements. It then searched each for a lower electronic state, with the spin free and the atoms held. The structures, the band edges, any change in a larger supercell and any hydrogen-like estimate are taken from the first calculation, so those aren't checked.", "levels_above_valence_band": {"(+2/+1)": {"VASP_eV": 0.24, "dft_eV": 0.26, "difference_as_percent_of_the_gap": 0.8}, "(+1/0)": {"VASP_eV": 1.43, "dft_eV": 1.42, "difference_as_percent_of_the_gap": -0.6}, "(0/−1)": {"VASP_eV": 1.64, "dft_eV": 1.64, "difference_as_percent_of_the_gap": 0.0}}, "formation_energy_from_the_elements_in_mid_gap": {"VASP_eV": 4.05, "dft_eV": 4.12, "difference_as_percent": 1.6}, "search_by_charge": {"+2": "It found no state more than 0.05 eV lower.", "+1": "It found no state more than 0.05 eV lower.", "0": "It found no state more than 0.05 eV lower.", "−1": "It found no state more than 0.05 eV lower."}}, "g0w0": {"method": "Our DFT code ran G₀W₀ from r²SCAN, without spin–orbit coupling, on the host's own cell, with a k-mesh of 3×3×3, and on the defect's closed shells, with the supercell's 48 sites and one k-point. A closed shell's quasiparticle gives the level with the atoms held, and our own code corrects that for the cell's size, taking its charge as a point. VASP's energy of the relaxation that follows is added where an electron leaves, and subtracted where one arrives. A level that takes several electrons at once is the mean of its steps. These levels weren't converged in the cell's size or checked against measurements, and a d or f level can depend strongly on the functional from which G₀W₀ starts.", "host's_gap_eV": 2.68, "levels": {"(+2/+1)": {"r²SCAN's_level_as_percent_of_HSE06's_gap": 10, "G₀W₀'s_level_above_its_valence_band_eV": 0.41, "as_percent_of_its_gap": 15, "steps": [{"from_charge": 2, "to_charge": 1, "G₀W₀'s_level_with_the_atoms_held_eV": 0.47, "r²SCAN's_relaxation_energy_eV": 0.21, "change_in_a_larger_supercell_eV": 0.15}]}, "(+1/0)": {"r²SCAN's_level_as_percent_of_HSE06's_gap": 60, "G₀W₀'s_level_above_its_valence_band_eV": 1.51, "as_percent_of_its_gap": 56, "steps": [{"from_charge": 0, "to_charge": 1, "G₀W₀'s_level_with_the_atoms_held_eV": 1.25, "r²SCAN's_relaxation_energy_eV": 0.17, "change_in_a_larger_supercell_eV": 0.1}]}, "(0/−1)": {"r²SCAN's_level_as_percent_of_HSE06's_gap": 68, "G₀W₀'s_level_above_its_valence_band_eV": 1.85, "as_percent_of_its_gap": 69, "steps": [{"from_charge": 0, "to_charge": -1, "G₀W₀'s_level_with_the_atoms_held_eV": 2.84, "r²SCAN's_relaxation_energy_eV": 0.82, "doubt": "Relaxed from its copy nearest the initial structure, the final state lies 0.08 eV higher in this supercell, so the relaxation energy is unsure by at least that difference.", "change_in_a_larger_supercell_eV": -0.17}]}}}}, "HSE06": {"method": {"name": "HSE06 supercell at one k-point, with the atoms relaxed from where r²SCAN left them after a search in PBEsol, and corrected for its size, with r²SCAN's changes of energy in a larger supercell of 96 atoms", "program": "Our DFT code, after the semilocal runs in VASP 6.6.1, with our own scripts for the search, the relaxations and the size correction", "known_error": "As it's run here, against 9 measured levels of interstitials (all in Si or Ge), this method was 0.13 eV off on average, or 12% of the gap (28% at worst), where guessing mid-gap is 26% off. Any that it didn't find in the gap (2) count as at its edge. That missed our pass mark, since it lacked over a fifth of the levels. It gave no value for 1 more. The tests of the method as it's run here weren't blind: the calculation, and our rules for which values count, were refined after results on those cases had been seen, though nothing was fitted to them."}, "values": {"host_band_gap_eV": 2.4, "stable_charges": [2, 1, 0, -1, -2], "transition_levels": [{"charges": "+2/+1", "above_valence_band_eV": 0.16, "below_conduction_band_eV": 2.24}, {"charges": "+1/0", "above_valence_band_eV": 1.35, "below_conduction_band_eV": 1.05}, {"charges": "0/-1", "above_valence_band_eV": 1.74, "below_conduction_band_eV": 0.66}, {"charges": "-1/-2", "above_valence_band_eV": 2.39, "below_conduction_band_eV": 0.01}], "capture_of_a_carrier": {"charge_before": 0, "captures": "hole", "zero_phonon_line_eV": 1.35, "relaxation_energy_eV": 0.19, "mean_phonon_energy_meV": 49, "huang_rhys_factor": 3.8, "classical_barrier_to_nonradiative_capture_eV": 1.81, "emission_peak_if_radiative_eV": 1.17, "emission_width_at_300_K_eV": 0.26}}}, "DD-RSH-CAM": {"method": {"name": "DD-RSH-CAM supercell at one k-point, with the atoms relaxed from where r²SCAN left them after a search in PBEsol, and corrected for its size, with r²SCAN's changes of energy in a larger supercell of 96 atoms", "program": "Our DFT code, after the semilocal runs in VASP 6.6.1, with our own scripts for the search, the relaxations and the size correction", "known_error": "As it's run here, against 9 measured levels of interstitials (all in Si or Ge), this method was 0.23 eV off on average, or 20% of the gap (54% at worst), and mostly too high, where guessing mid-gap is 26% off. Any that it didn't find in the gap (2) count as at its edge. That missed our pass mark, since it lacked over a fifth of the levels. It gave no value for 1 more. The tests of the method as it's run here weren't blind: the calculation, and our rules for which values count, were refined after results on those cases had been seen, though nothing was fitted to them."}, "values": {"host_band_gap_eV": 2.55, "stable_charges": [2, 1, 0, -1, -2], "transition_levels": [{"charges": "+2/+1", "above_valence_band_eV": 0.25, "below_conduction_band_eV": 2.29}, {"charges": "+1/0", "above_valence_band_eV": 1.47, "below_conduction_band_eV": 1.07}, {"charges": "0/-1", "above_valence_band_eV": 1.83, "below_conduction_band_eV": 0.72}, {"charges": "-1/-2", "above_valence_band_eV": 2.52, "below_conduction_band_eV": 0.03}], "capture_of_a_carrier": {"charge_before": 0, "captures": "hole", "zero_phonon_line_eV": 1.47, "relaxation_energy_eV": 0.19, "mean_phonon_energy_meV": 48, "huang_rhys_factor": 3.9, "classical_barrier_to_nonradiative_capture_eV": 2.23, "emission_peak_if_radiative_eV": 1.29, "emission_width_at_300_K_eV": 0.26}}}}, "formation_energy_from_the_elements_in_mid_gap": {"about": "The guest comes from its element at 0 K, and any atom that it replaces returns to its own, so no compound limits their chemical potentials. The Fermi level is in the middle of HSE06's gap, and each method has its own lowest charge there. The elements have r²SCAN's structures and magnetic orders in each method, but for weak moments and moves worth under 0.05 eV, and any change that r²SCAN found in a larger supercell is added in each. Unless it's noted otherwise, the r²SCAN and rev-vdW-DF2 values are VASP's, shifted by our DFT code's difference from it on single points in r²SCAN. The HSE06 value comes from the same code and supercells as its levels, with no dispersion forces. The rev-vdW-DF2 value comes from single points in VASP on r²SCAN's structures and spins, at each charge within 0.5 eV of the lowest in r²SCAN. HSE06's and rev-vdW-DF2's formation energies haven't been checked against measurements.", "r²SCAN": {"program": "VASP, shifted towards our DFT code", "charge": 1, "energy_eV": 4.12}, "HSE06": {"program": "our DFT code", "charge": 1, "energy_eV": 4.24, "by_charge_with_fermi_level_at_valence_band_top_eV": {"+2": 2.87, "+1": 3.04, "0": 4.39, "−1": 6.13, "−2": 8.53}}, "rev-vdW-DF2": {"program": "VASP, shifted towards our DFT code", "charge": 1, "energy_eV": 4.11}, "agreement": {"on_the_sign": "they agree", "spread_eV": 0.13, "spread_as_percent_of_the_mean_size": 3}}, "explaining_quantities": {"about": "These are for the first supercell, and the charges that came out stable, except those whose energy is only an estimate. Each functional relaxes from the last one's structure, and stops once it's predicted to gain under 8 meV more (16 in r²SCAN, after its first step), so distances may be a few hundredths of an Å off its own minimum, or still the last one's. One k-point can split bonds that should be equal, by as much as 6% for a soft centre in a narrow gap, and so a splitting of that size doesn't show a real distortion. A guest's move off its site may be false too. Orbitals are Kohn–Sham ones at the supercell's one k-point, which misses the band edges, and count from that functional's own valence-band top with no correction for the cell's charge, so they aren't transition levels. The nearest atoms needn't all be bonded.", "host_band_edges_on_r²SCAN's_structure_with_the_mean_potentials_aligned": {"r²SCAN": {"valence_band_top_eV": 0.0, "conduction_band_bottom_eV": 2.06}, "HSE06": {"valence_band_top_eV": -0.28, "conduction_band_bottom_eV": 2.12}}, "host_static_permittivity_in_r²SCAN_principal_values": [10.2, 10.2, 10.2], "r²SCAN": {"moments_and_shares": "within VASP's atomic spheres", "by_charge": {"+2": {"nearest_atoms_Å": {"P": [1.76, 1.77], "Al": [1.91, 3.43]}, "largest_move_of_a_host_atom_Å": 0.9, "the_cell's_moment_μB": 0, "highest_filled_orbital": {"eV": -0.29, "percent_on_the_guest": 8}, "lowest_empty_orbital": {"eV": 0.46, "percent_on_the_guest": 43}}, "+1": {"nearest_atoms_Å": {"P": [1.79, 1.79], "Al": [1.89, 3.38]}, "largest_move_of_a_host_atom_Å": 0.82, "the_cell's_moment_μB": 1, "moment_on_the_guest_μB": 0.34, "highest_filled_orbital": {"eV": 0.14, "percent_on_the_guest": 37}, "lowest_empty_orbital": {"eV": 1.41, "percent_on_the_guest": 49}}, "0": {"nearest_atoms_Å": {"P": [1.77, 1.77], "Al": [1.85, 3.31]}, "largest_move_of_a_host_atom_Å": 0.75, "the_cell's_moment_μB": 0, "highest_filled_orbital": {"eV": 1.08, "percent_on_the_guest": 50}, "lowest_empty_orbital": {"eV": 2.22, "percent_on_the_guest": 0}}, "-1": {"nearest_atoms_Å": {"P": [1.77], "Al": [1.91, 1.96], "In": [3.16]}, "largest_move_of_a_host_atom_Å": 0.81, "the_cell's_moment_μB": 1, "moment_on_the_guest_μB": 0.33, "highest_filled_orbital": {"eV": 1.07, "percent_on_the_guest": 24}, "lowest_empty_orbital": {"eV": 2.2, "percent_on_the_guest": 36}}}}, "HSE06": {"moments_and_shares": "Hirshfeld's and Voronoi's, in our DFT code", "by_charge": {"+2": {"nearest_atoms_Å": {"P": [1.76, 1.77], "Al": [1.92, 3.43]}, "largest_move_of_a_host_atom_Å": 0.9, "the_cell's_moment_μB": 0, "highest_filled_orbital": {"eV": -0.34, "percent_on_the_guest": 6}, "lowest_empty_orbital": {"eV": 0.9, "percent_on_the_guest": 34}}, "+1": {"nearest_atoms_Å": {"P": [1.79, 1.79], "Al": [1.89, 3.38]}, "largest_move_of_a_host_atom_Å": 0.82, "the_cell's_moment_μB": 1, "moment_on_the_guest_μB": 0.47, "highest_filled_orbital": {"eV": 0.1, "percent_on_the_guest": 28}, "lowest_empty_orbital": {"eV": 1.77, "percent_on_the_guest": 39}}, "0": {"nearest_atoms_Å": {"P": [1.78, 1.77], "Al": [1.85, 3.31]}, "largest_move_of_a_host_atom_Å": 0.74, "the_cell's_moment_μB": 0, "highest_filled_orbital": {"eV": 1.04, "percent_on_the_guest": 39}, "lowest_empty_orbital": {"eV": 2.6, "percent_on_the_guest": 1}}, "-1": {"nearest_atoms_Å": {"P": [1.78], "Al": [1.91, 1.96], "In": [3.19]}, "largest_move_of_a_host_atom_Å": 0.8, "the_cell's_moment_μB": 1, "moment_on_the_guest_μB": 0.5, "highest_filled_orbital": {"eV": 0.99, "percent_on_the_guest": 18}, "lowest_empty_orbital": {"eV": 2.6, "percent_on_the_guest": 26}}, "-2": {"nearest_atoms_Å": {"P": [1.84], "Al": [1.96, 1.97], "In": [2.15]}, "largest_move_of_a_host_atom_Å": 1.22, "the_cell's_moment_μB": 0, "highest_filled_orbital": {"eV": 1.31, "percent_on_the_guest": 12}, "lowest_empty_orbital": {"eV": 2.89, "percent_on_the_guest": 1}}}}, "DD-RSH-CAM": {"moments_and_shares": "Hirshfeld's and Voronoi's, in our DFT code", "by_charge": {"+2": {"nearest_atoms_Å": {"P": [1.76, 1.76], "Al": [1.92, 3.43]}, "largest_move_of_a_host_atom_Å": 0.9, "the_cell's_moment_μB": 0, "highest_filled_orbital": {"eV": -0.35, "percent_on_the_guest": 5}, "lowest_empty_orbital": {"eV": 1.12, "percent_on_the_guest": 34}}, "+1": {"nearest_atoms_Å": {"P": [1.79, 1.79], "Al": [1.89, 3.39]}, "largest_move_of_a_host_atom_Å": 0.82, "the_cell's_moment_μB": 1, "moment_on_the_guest_μB": 0.48, "highest_filled_orbital": {"eV": 0.07, "percent_on_the_guest": 27}, "lowest_empty_orbital": {"eV": 2.0, "percent_on_the_guest": 37}}, "0": {"nearest_atoms_Å": {"P": [1.77, 1.77], "Al": [1.85, 3.31]}, "largest_move_of_a_host_atom_Å": 0.75, "the_cell's_moment_μB": 0, "highest_filled_orbital": {"eV": 1.03, "percent_on_the_guest": 38}, "lowest_empty_orbital": {"eV": 2.75, "percent_on_the_guest": 1}}, "-1": {"nearest_atoms_Å": {"P": [1.77], "Al": [1.91, 1.96], "In": [3.18]}, "largest_move_of_a_host_atom_Å": 0.81, "the_cell's_moment_μB": 1, "moment_on_the_guest_μB": 0.51, "highest_filled_orbital": {"eV": 0.97, "percent_on_the_guest": 17}, "lowest_empty_orbital": {"eV": 2.81, "percent_on_the_guest": 22}}, "-2": {"nearest_atoms_Å": {"P": [1.84], "Al": [1.96, 1.97], "In": [2.16]}, "largest_move_of_a_host_atom_Å": 1.22, "the_cell's_moment_μB": 0, "highest_filled_orbital": {"eV": 1.3, "percent_on_the_guest": 11}, "lowest_empty_orbital": {"eV": 3.05, "percent_on_the_guest": 1}}}}}, "structure": {"host": {"relaxed_in": "r²SCAN", "relaxed_by": "our DFT code", "cell": {"a": 5.579}, "sites": [["In", "1a", 0, 0, 0], ["Al", "3c", 0, 0.5, 0.5], ["P", "4e", 0.261, 0.261, 0.261]], "starting_structure": "an ordered model of a disordered alloy, made by putting other elements into a structure from the Materials Project or the Crystallography Open Database and relaxing it with the learned potential PET-OMat"}, "defect_in_r²SCAN": {"supercell_vectors_Å": [[-5.579, -5.579, 5.579], [-5.579, 5.579, 5.579], [-5.579, 0.0, -11.159]], "the_16_nearest_atoms_from_the_guest_by_charge_Å": {"+2": [["P", 0.63, -1.17, -1.16], ["P", 0.67, 1.16, 1.15], ["Al", -1.91, 0.01, 0.0], ["Al", 1.93, 0.08, -2.84], ["Al", 1.97, -0.08, 2.83], ["Al", 1.96, -2.84, 0.05], ["Al", 1.94, 2.85, -0.11], ["P", -2.76, -1.47, 1.49], ["P", -2.79, 1.5, -1.45], ["P", 3.23, -1.34, 1.31], ["P", 3.24, 1.37, -1.39], ["In", -0.96, 2.65, 2.63], ["In", -1.07, -2.63, -2.63], ["In", -0.91, -2.73, 2.71], ["In", -1.05, 2.79, -2.78], ["P", 0.37, 1.26, -4.18]], "+1": [["P", 1.2, 0.64, 1.16], ["P", -1.16, 0.64, -1.2], ["Al", 0.01, -1.89, -0.02], ["Al", -0.03, 1.86, 2.82], ["Al", -2.82, 1.87, 0.02], ["Al", 0.07, 1.86, -2.86], ["Al", 2.86, 1.87, -0.07], ["P", -1.46, -2.82, 1.45], ["P", 1.49, -2.8, -1.49], ["P", -1.35, 3.16, 1.35], ["P", 1.39, 3.16, -1.4], ["In", 2.66, -1.04, 2.6], ["In", -2.62, -1.04, -2.65], ["In", -2.68, -1.01, 2.73], ["In", 2.73, -1.01, -2.78], ["P", -4.17, 0.35, 1.24]], "0": [["P", 1.23, 0.64, 1.11], ["P", -1.1, 0.63, -1.24], ["Al", 0.04, -1.85, -0.06], ["Al", 0.04, 1.81, 2.77], ["Al", -2.77, 1.82, -0.06], ["Al", 2.89, 1.82, -0.09], ["Al", 0.09, 1.81, -2.9], ["P", -1.4, -2.89, 1.38], ["P", 1.51, -2.85, -1.52], ["P", -1.32, 3.11, 1.31], ["P", 1.45, 3.12, -1.46], ["In", 2.68, -1.03, 2.53], ["In", -2.55, -1.04, -2.67], ["In", -2.61, -1.05, 2.64], ["In", 2.76, -1.05, -2.81], ["P", -4.13, 0.32, 1.19]], "-1": [["P", -0.74, -1.61, 0.14], ["Al", 1.21, 0.53, -1.38], ["Al", -1.4, 0.46, 1.29], ["In", 1.16, -2.59, 1.39], ["P", 2.76, 1.79, -0.11], ["P", -0.21, 1.74, -2.86], ["P", -2.91, 1.69, -0.13], ["P", -0.24, 1.77, 2.91], ["Al", -1.67, -2.72, -1.6], ["In", 1.21, 3.11, 1.35], ["Al", -1.57, 3.12, -1.48], ["P", 2.56, -0.99, -2.7], ["P", 2.6, -1.0, 2.75], ["P", -2.85, -0.91, 2.78], ["P", -2.89, -1.03, -2.8], ["Al", 3.97, 0.35, 1.33]]}}}, "notes": {"on all the methods": ["Charges from +4 to −2 were calculated, in a supercell of 48 atoms whose images lie 9.7 Å apart. There, at one mean-value k-point, away from Γ, VASP relaxed 205 defect structures with PBEsol, and then, with r²SCAN, the best at each charge that the defect held. A relaxation stops, often at its first step in the second functional, once it is predicted to gain under 4 meV more in the first or 8 meV in the second (16 after its first step), and that gain is counted. One that runs out of steps may have up to 50 meV left. The size correction (after Kumagai and Oba) uses a static permittivity of 10.2. Of the structures in PBEsol, 120 began from random places, at charges of +2, +1, 0, −1 and −2. An earlier best structure at each such charge was also relaxed further in PBEsol, towards a tolerance of 0.2 meV. Where PBEsol left other forms near the best there, the lowest few were relaxed in r²SCAN too. Last, seven in PBEsol began from the best structure of a nearby charge, which led to a lower state at a charge of +3. That stage, with its finds carried to nearby charges, lowered the first supercell's own state by 0.20 eV at +3, 0.26 eV at −1 and 0.10 eV at −2. Since the first supercell's size can decide between close structures, four more of them, at charges of 0 and −1, were relaxed in r²SCAN in a larger one too. So were two that came of relaxing a winner's structure at a nearby charge in the first supercell, at charges of 0 and −2. For the charge −1 such a structure lies 0.19 eV (8% of HSE06's gap) below the earlier choice there, and 0.07 eV below it in the first supercell. It takes that one's place in both cells. A structure that was replaced didn't go on to the hybrids, in which it could be the lower.", "Only its likeliest places and some random ones were calculated, so a lower one may have been missed.", "A guest that takes a host atom's site, and leaves that atom between the others, can count as this defect too, but the search often misses such forms. The values aren't compared with those of the two as separate defects, which may cost less.", "Only the nearest neighbours are listed, so longer bonds may be left out.", "Every value leaves out spin–orbit coupling, which in r²SCAN narrows the host's gap by 0.04 eV (2%).", "The host was relaxed with its symmetry kept. On a coarser k-mesh that both codes took, VASP's gap with the supercell's PAW files differs from our DFT code's in HSE06 by +0.001 eV (+0.1%), and in DD-RSH-CAM by +0.004 eV (+0.1%).", "DD-RSH-CAM's share of exact exchange comes from the electronic permittivity in r²SCAN, and wasn't made self-consistent. Fitted to the screening in the random-phase approximation on r²SCAN's bands, its inverse range is 1.23 Å⁻¹.", "The search can still miss a lower structure. In 91 settled defects of a random sample, twelve further random starting structures at each charge that they held lowered the least energy at some Fermi level by over 0.1 eV in 11, in r²SCAN's first supercell. The median of those falls was 0.4 eV (17% of the gap), and the largest 1.9 eV. Counting unstable charges too, 27 of 424 states fell by over 0.1 eV. This record's search had one more round than was tested there, and how often that still misses a structure wasn't measured.", "At a charge of +3, −1 and −2, the search's last stage replaced its earlier state, for a gain of under 0.5 eV. That earlier state could still be the lower in a larger supercell or a hybrid.", "To scale any error here, 0.1 eV is 4.2% of this crystal's gap in HSE06. The tests and other runs of ours that the methods' notes cite mostly used earlier builds of the programs."], "on r²SCAN": ["Aligned by the mean electrostatic potential, HSE06's valence-band top lies 0.28 eV below r²SCAN's, and its conduction-band bottom 0.06 eV above r²SCAN's, whose gap is 2.06 eV with the supercell's settings. Unless it is said below, a deep level stays put while those edges move, so its depth changes by that edge's shift.", "With r²SCAN, VASP also relaxed the states that are stable or nearly so in a larger supercell, of 96 atoms whose images lie 13.7 Å apart, and corrected them likewise. That changed their energies by −0.09 eV at +2, +0.06 eV at +1, +0.16 eV at 0, −0.01 eV at −1 and +0.04 eV at −2. The results include those changes, while the structures and the relaxation that follows a capture are the first cell's. Any other charge takes the change of the nearest one that was repeated, or of that one's earlier structure where the larger cell chose another. Counting from the valence-band top, and with the structures that the larger cell chose, the first cell alone gave (+2/+1) at 0.09 eV; (+1/0) at 1.33 eV; (0/−1) at 1.81 eV. A still larger cell might move (+2/+1) and (0/−1) by up to as much again, either way.", "At a charge of +2, it has 2 P at 1.77 Å and 1 Al at 1.91 Å, and one Al atom has moved 0.9 Å away from it. At a charge of +1, with one unpaired electron and 68% of the atoms' spin on one C, it has 2 P at 1.79 Å and 1 Al at 1.89 Å, and one Al atom has moved 0.8 Å away from it. At a charge of 0, it has 2 P at 1.77 Å and 1 Al at 1.85 Å, and one Al atom has moved 0.7 Å away from it. At a charge of −1, with one unpaired electron and 67% of the atoms' spin on one C, it has 1 P at 1.77 Å and 2 Al at 1.91 to 1.96 Å, and one P atom has moved 0.8 Å away from it.", "At a charge of −2 it or the atoms near it can rearrange, but the best such structure that was found misses being stable by 0.15 eV where it comes nearest: it has 1 P at 1.84 Å, 2 Al at 1.97 Å and 1 In at 2.16 Å, and one P atom has moved 1.2 Å away from it.", "Of that relaxation, 0.06 eV is the correction for the cell's size, mostly for the ions' polarisation beyond it. The motion and its forces are only those within the cell. By the forces that set off that motion, the phonons' mean energy is 47 meV, and so the Huang–Rhys factor is 3.6. That makes the band 0.21 eV wide at half its height in the cold, and 0.25 eV at 300 K. The two states' parabolas cross 2.4 eV up, which is the classical barrier to capture without light. Any error in HSE06's gap passes into these energies. Stiff modes rule the phonons' mean energy, so the Huang–Rhys factor is a lower bound. In our tests of an earlier version of this method in GaN, emission peaks were 0.15 to 0.9 eV too low, or 4 to 26% of its gap.", "That near the valence-band top, and at so high a charge, (+2/+1) may not lie in the gap at all, given the error of the correction for the cell's size.", "With the Fermi level at the valence-band top, the formation energy is 3.69 eV at a charge of +4. By these runs that charge is never stable, and in a larger cell the defect may not keep it.", "At a charge of +3, where it isn't stable, the last carriers may be the band's own, which only so small a cell holds near the defect. The size correction reaches 1.7 eV in the first supercell, so the energy at a charge of +3 is less sure. The level (+2/+1) lies inside r²SCAN's own valence band, and would leave the gap if it moved with that edge to HSE06's. The charge 0 is stable by only 0.10 eV, which is within this method's error, so it may not be stable at all. HSE06 often makes so wide a gap too narrow, by a few tenths of an eV or, in the widest, by over 2 eV, so levels may lie further from one edge or both than is given, and one just inside the true gap may be missed. The edges' error also passes into the formation energies of charged states, and of those with a shallow or localised carrier.", "The chemical potentials rest on energies at 0 K in r²SCAN, by our DFT code, of the elements, the host and any competing phases, each relaxed within its symmetry and searched for lower magnetic states in small cells. Those phases were picked from lists of known and predicted crystals by earlier calculations and learned potentials' estimates, so one may have been missed. Unmeasured cells that seem to be only the host with a little of the guest weren't counted."], "on HSE06": ["Our DFT code then relaxed the perfect cell and seven of the defect's structures in HSE06, on the same lattice. The perfect cell's atoms moved by up to 0.01 Å, which gained 0.00 eV, and the defect's structures were given the same moves beforehand. The valence-band top and the gap of 2.40 eV are HSE06's by our DFT code for the crystal's own cell, whose atoms were relaxed likewise, but on a k-mesh and with its symmetry kept. That hardly changed the gap.", "At each structure's end our DFT code searched for a lower electronic state, with the net spin free. The atoms were held in that search, so it can miss a state that is lower only once they have moved. For the states that count it found none more than 0.03 eV lower.", "With r²SCAN, VASP also relaxed the states that are stable or nearly so in a larger supercell, of 96 atoms whose images lie 13.7 Å apart, and corrected them likewise. That changed their energies by −0.09 eV at +2, +0.06 eV at +1, +0.16 eV at 0, −0.01 eV at −1 and +0.04 eV at −2. HSE06 wasn't run in that cell, and its energies at those charges are given the same changes. A still larger cell might move a level by up to as much again, either way. Any other charge takes the change of the nearest one that was repeated, or of that one's earlier structure where the larger cell chose another.", "As the Fermi level rises through the gap, the defect's charge goes from +2 to +1, then 0, then −1, then −2. (+2/+1) lies 0.16 eV above the valence-band top and 2.24 eV below the conduction-band bottom. (+1/0) lies 1.35 eV above the valence-band top and 1.05 eV below the conduction-band bottom. (0/−1) lies 1.74 eV above the valence-band top and 0.66 eV below the conduction-band bottom. (−1/−2) lies 2.39 eV above the valence-band top and 0.01 eV below the conduction-band bottom.", "At a charge of +2, it has 2 P at 1.76 Å and 1 Al at 1.92 Å, and one Al atom has moved 0.9 Å away from it. At a charge of +1, with one unpaired electron and 47% of the atoms' spin on one C, it has 2 P at 1.79 Å and 1 Al at 1.89 Å, and one Al atom has moved 0.8 Å away from it. At a charge of 0, it has 2 P at 1.78 Å and 1 Al at 1.85 Å, and one Al atom has moved 0.7 Å away from it. At a charge of −1, with one unpaired electron and 50% of the atoms' spin on one C, it has 1 P at 1.78 Å and 2 Al at 1.91 to 1.96 Å, and one P atom has moved 0.8 Å away from it. At a charge of −2, it has 1 P at 1.84 Å, 2 Al at 1.97 Å and 1 In at 2.15 Å, and one P atom has moved 1.2 Å away from it.", "The defect's own relaxation in HSE06 gained 0.03 eV at +4, 0.02 eV at +3, 0.01 eV at +2, 0.00 eV at +1, 0.01 eV at 0, 0.01 eV at −1 and 0.01 eV at −2.", "At a charge of 0 the defect can capture a hole from the valence-band top, which frees 1.35 eV. The atoms then move, by 1.4 amu^½ Å in mass-weighted distance, and give 0.19 eV to phonons, so the emission peaks at 1.17 eV. Of that relaxation, 0.05 eV is the correction for the cell's size, mostly for the ions' polarisation beyond it. The motion and its forces are only those within the cell. By the forces that set off that motion, the phonons' mean energy is 49 meV, and so the Huang–Rhys factor is 3.8. That makes the band 0.23 eV wide at half its height in the cold, and 0.26 eV at 300 K. The two states' parabolas cross 1.8 eV up, which is the classical barrier to capture without light. Any error in HSE06's gap passes into these energies. Stiff modes rule the phonons' mean energy, so the Huang–Rhys factor is a lower bound. This hybrid's light, as it's calculated here, wasn't checked against measurement.", "That near the valence-band top, and at so high a charge, (+2/+1) may not lie in the gap at all, given the error of the correction for the cell's size. That near the conduction-band bottom, and at so high a charge, (−1/−2) may not lie in the gap at all, given the error of the correction for the cell's size.", "HSE06 often makes so wide a gap too narrow, by a few tenths of an eV or, in the widest, by over 2 eV, so levels may lie further from one edge or both than is given, and one just inside the true gap may be missed."], "on DD-RSH-CAM": ["Our DFT code then relaxed the perfect cell and seven of the defect's structures in DD-RSH-CAM, on the same lattice. The perfect cell's atoms hardly moved. The valence-band top and the gap of 2.55 eV are DD-RSH-CAM's by our DFT code for the crystal's own cell, whose atoms were relaxed likewise, but on a k-mesh and with its symmetry kept. That hardly changed the gap. DD-RSH-CAM's share of exact exchange falls from 100% at short range to 13% at long range, which is the inverse of the crystal's electronic permittivity, and is half way between at 0.4 Å.", "At each structure's end our DFT code searched for a lower electronic state, with the net spin free. The atoms were held in that search, so it can miss a state that is lower only once they have moved. For the states that count it found none more than 0.03 eV lower.", "With r²SCAN, VASP also relaxed the states that are stable or nearly so in a larger supercell, of 96 atoms whose images lie 13.7 Å apart, and corrected them likewise. That changed their energies by −0.09 eV at +2, +0.06 eV at +1, +0.16 eV at 0, −0.01 eV at −1 and +0.04 eV at −2. DD-RSH-CAM wasn't run in that cell, and its energies at those charges are given the same changes. A still larger cell might move a level by up to as much again, either way. Any other charge takes the change of the nearest one that was repeated, or of that one's earlier structure where the larger cell chose another.", "As the Fermi level rises through the gap, the defect's charge goes from +2 to +1, then 0, then −1, then −2. (+2/+1) lies 0.25 eV above the valence-band top and 2.29 eV below the conduction-band bottom. (+1/0) lies 1.47 eV above the valence-band top and 1.07 eV below the conduction-band bottom. (0/−1) lies 1.83 eV above the valence-band top and 0.72 eV below the conduction-band bottom. (−1/−2) lies 2.52 eV above the valence-band top and 0.03 eV below the conduction-band bottom.", "That puts (+2/+1) 2.16 eV, (+1/0) 0.97 eV and (0/−1) 0.77 eV below HSE06's conduction-band bottom.", "At a charge of +2, it has 2 P at 1.76 Å and 1 Al at 1.92 Å, and one Al atom has moved 0.9 Å away from it. At a charge of +1, with one unpaired electron and 48% of the atoms' spin on one C, it has 2 P at 1.79 Å and 1 Al at 1.89 Å, and one Al atom has moved 0.8 Å away from it. At a charge of 0, it has 2 P at 1.77 Å and 1 Al at 1.85 Å, and one Al atom has moved 0.7 Å away from it. At a charge of −1, with one unpaired electron and 51% of the atoms' spin on one C, it has 1 P at 1.77 Å and 2 Al at 1.91 to 1.96 Å, and one P atom has moved 0.8 Å away from it. At a charge of −2, it has 1 P at 1.84 Å, 2 Al at 1.96 Å and 1 In at 2.16 Å, and one P atom has moved 1.2 Å away from it.", "At a charge of +4 it can rearrange, but the best such structure that was found misses being stable by 0.77 eV where it comes nearest: it has 3 P at 1.79 Å.", "The defect's own relaxation in DD-RSH-CAM gained 0.03 eV at +4, 0.01 eV at +3, 0.00 eV at +2, 0.00 eV at +1, 0.01 eV at 0, 0.01 eV at −1 and 0.01 eV at −2.", "At a charge of 0 the defect can capture a hole from the valence-band top, which frees 1.47 eV. The atoms then move, by 1.4 amu^½ Å in mass-weighted distance, and give 0.19 eV to phonons, so the emission peaks at 1.29 eV. Of that relaxation, 0.05 eV is the correction for the cell's size, mostly for the ions' polarisation beyond it. The motion and its forces are only those within the cell. By the forces that set off that motion, the phonons' mean energy is 48 meV, and so the Huang–Rhys factor is 3.9. That makes the band 0.22 eV wide at half its height in the cold, and 0.26 eV at 300 K. The two states' parabolas cross 2.2 eV up, which is the classical barrier to capture without light. Any error in DD-RSH-CAM's gap passes into these energies. Stiff modes rule the phonons' mean energy, so the Huang–Rhys factor is a lower bound. This hybrid's light, as it's calculated here, wasn't checked against measurement.", "That near the valence-band top, and at so high a charge, (+2/+1) may not lie in the gap at all, given the error of the correction for the cell's size. That near the conduction-band bottom, and at so high a charge, (−1/−2) may not lie in the gap at all, given the error of the correction for the cell's size."]}, "run_times": ["HSE06 single point, with a search for lower states, in our DFT code, 2 runs (48 to 49 atoms): 116 to 119 s each on 8 vCPUs (Intel Xeon).", "HSE06 relaxation, with a search for lower states, in our DFT code, 8 runs (48 to 49 atoms): 111 to 835 s each on 8 vCPUs (AMD EPYC, Intel Xeon).", "HSE06 band edges of the host in our DFT code, 2 runs (8 atoms): 9 to 11 s each on 16 vCPUs (AMD EPYC).", "HSE06 relaxation of the host's own cell in our DFT code (8 atoms): 13 s on 8 vCPUs (AMD EPYC).", "DD-RSH-CAM single point, with a search for lower states, in our DFT code, 2 runs (48 to 49 atoms): 167 to 401 s each on 8 vCPUs (AMD EPYC, Intel Xeon).", "DD-RSH-CAM relaxation, with a search for lower states, in our DFT code, 8 runs (48 to 49 atoms): 147 to 530 s each on 8 vCPUs (AMD EPYC, Intel Xeon).", "DD-RSH-CAM band edges of the host in our DFT code, 2 runs (8 atoms): 11 to 13 s each on 16 vCPUs (AMD EPYC).", "DD-RSH-CAM relaxation of the host's own cell in our DFT code (8 atoms): 36 s on 8 vCPUs (Intel Xeon).", "HSE06 single point of a reference in our DFT code (4 atoms): 16 s on 8 vCPUs (AMD EPYC).", "r²SCAN single point, with a search for lower states, in our DFT code, 5 runs (48 to 49 atoms): 30 to 99 s each on 8 vCPUs (AMD EPYC, Intel Xeon).", "r²SCAN single point of a reference in our DFT code (4 atoms): 4 s on 8 vCPUs (AMD EPYC).", "G₀W₀ of the host in our DFT code (8 atoms): 17 s on 16 vCPUs (AMD EPYC).", "G₀W₀ of a doped supercell in our DFT code, 2 runs (49 atoms): 41 to 46 s each on 16 vCPUs (AMD EPYC)."]}